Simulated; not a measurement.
{"formula": "Ca3Ta3MoN8", "space_group": "R-3m", "property": "Bader charges", "method": {"name": "r²SCAN, with Bader's analysis of the density", "program": "our DFT code", "known_error": "In our tests on over 100 crystals, our DFT code's and VASP's mean charges of an element differed by 0.01 e in the median, and by about 0.3 e at most, in perchlorates, where our DFT code's match a calculation with all the electrons."}, "notes": ["Sites are numbered by element in the order of the structure's list, and are given only where an element's atoms differ by 0.05 e or more.", "A Bader charge is not an oxidation state: in a salt it's usually smaller, and in an alloy it also counts how the atoms share the space.", "Our own script averages the atoms' charges, and gives any maximum of the density on a bond between two like atoms of a non-metal or metalloid to those atoms.", "Electrons between the atoms, as in an electride, count as an atom's unless the density has a maximum there.", "The values leave out spin–orbit coupling.", "The remaining notes are on the crystal's structure and ground state.", "r²SCAN can give a metal moments that are too large, or that the real one lacks, and can choose the wrong order."], "values": {"mean_charges_e": {"Ca": 1.44, "Ta": 2.51, "Mo": 1.81, "N": -1.7}, "charges_of_unlike_sites_e": {"N1": -1.81, "N2": -1.67}, "mean_basin_volumes_Å3": {"Ca": 11.5, "Ta": 10.1, "Mo": 11.2, "N": 14.0}}, "structure": {"cell": {"a": 6.238, "c": 16.745}, "sites": [["Ca", "9d", 0.5, 0, 0.5], ["Ta", "9e", 0.5, 0, 0], ["Mo", "3a", 0, 0, 0], ["N", "6c", 0, 0, 0.2625], ["N", "18h", 0.1644, 0.8356, 0.5994]], "relaxed_in": "r²SCAN", "starting_structure": "a calculated one from the Alexandria database"}, "ground_state": {"method": "r²SCAN", "program": "our DFT code", "energy_above_hull_meV_per_atom": 91, "magnetic_order": "antiferromagnetic"}, "run_times": {"this_property": ["Our DFT code, r²SCAN single point with Bader charges (30 atoms, 256 k-points, spin-polarised): 2.7 min on 16 vCPUs (Intel Xeon)."]}}